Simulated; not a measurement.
{"formula": "FrHTe", "space_group": "Amm2", "property": "relaxed structure and formation energy", "method": {"name": "r²SCAN+rVV10", "program": "dft", "known_error": "On compounds with a large volume per atom in our tests, it missed measured formation enthalpies by 0.06 eV per atom and volumes by 1.7% on average."}, "notes": ["A learned potential took the relaxation's first steps, and DFT finished it. No distortion of lower symmetry was looked for, except any that an order of spins or orbitals brings, so the crystal may be unstable against one.", "The values with spin–orbit coupling rest on a further run, with no atom moved. All the others leave it out.", "The hull is built from a list of measured and predicted phases of these elements, in the same method. Most of those were relaxed by a learned potential and then loosely by DFT, which in a few left the potential's cell as it was.", "The formation energy leaves out zero-point energy, which matters with so much hydrogen.", "A label such as Fr1 counts that element's sites, in the structure's order.", "Nearly all the compounds of Fr from which the hull is built are copies of like elements' compounds, so a missing competing phase is likelier than usual.", "Francium has no stable isotope, so this crystal is radioactive.", "Without spin–orbit coupling, a narrow gap in r²SCAN+rVV10 of a compound of Sb, Te, Hg or Tl can be too wide as well as too narrow."], "values": {"formation_energy_eV_per_atom": -0.675, "energy_above_hull_meV_per_atom": 13, "band_gap_eV": 0.71, "gap_is_direct": false, "least_direct_gap_eV": 1.07, "density_g_per_cm3": 5.34, "volume_Å3_per_atom": 36.41, "magnetic_order": "none", "formation_energy_with_spin_orbit_eV_per_atom": -0.676, "band_gap_with_spin_orbit_eV": 0.61, "least_direct_gap_with_spin_orbit_eV": 0.92, "dimensions_of_bonding": 3, "is_polar": true, "nearest_neighbours_Å": {"H–H": 0.75, "Te–Te": 2.81, "Fr–H": 3.3}, "neighbours": {"Fr1": "4 H (2 at 3.32 and 2 at 3.45 Å) and 6 Te (4 at 4.04 and 2 at 4.05 Å)", "Fr2": "4 H at 3.30 Å and 6 Te (4 at 3.86 and 2 at 3.87 Å)", "H": "1 H at 0.75 Å and 4 Fr (2 at 3.30, 1 at 3.32 and 1 at 3.45 Å)", "Te": "1 Te at 2.81 Å and 6 Fr at 3.86 to 4.05 Å"}, "lowest_mixture_of_other_formulas": [{"formula": "Fr2Te2", "space_group": "Pbam", "share_of_atoms": 0.667, "formation_energy_eV_per_atom": -1.03, "structure_is_by_analogy": true}, {"formula": "H2", "space_group": "I4/mmm", "share_of_atoms": 0.333, "formation_energy_eV_per_atom": -0.004, "structure_is_from": "the Materials Project"}], "energy_above_that_mixture_meV_per_atom": 13}, "structure": {"cell": {"a": 6.507, "b": 6.161, "c": 10.9}, "sites": [["Fr", "2a", 0, 0, 0], ["Fr", "2b", 0.5, 0, 0.3381], ["H", "4d", 0, 0.0611, 0.3028], ["Te", "4c", 0.2839, 0, 0.669]], "relaxed_in": "r²SCAN+rVV10", "before_relaxation": {"source": "a guess, made by putting other elements into another crystal's structure, with its cell estimated from like compounds, by learned potentials and a fit to DFT's volumes", "space_group": "Amm2", "cell": {"a": 6.73, "b": 6.291, "c": 11.036}, "sites": [["Fr", "2a", 0, 0, 0], ["Fr", "2b", 0.5, 0, 0.3359], ["H", "4d", 0, 0.0611, 0.2991], ["Te", "4c", 0.288, 0, 0.6677]]}}, "notes_on_the_results": {"notes": ["The formation energy is relative to bcc Fr (a calculated form, as the solid has never been made), H₂ molecules and trigonal Te.", "Another structure of this formula, one built by analogy with a form of CsHS, in space group I4/m, lies 3 meV per atom above the crystal, which counts as a tie, and its volume is about 7% smaller.", "The relaxed crystal is itself among the listed phases, one built by analogy with a form of CsHTe.", "No moments survive from a start with parallel spins.", "The band gap is indirect, from the zone-boundary point k = (0, 0, 1) to a point near k = (0.5, 0.29, 0.01). The least direct gap lies at a point near k = (0.5, 0.34, 0.96). Here k is in the reciprocal axes of the conventional cell."]}, "run_times": {"relaxation_and_ground_state": ["The learned potential PET-MAD, first guess at the structure, which DFT may not use (6 atoms): 14 s on 4 vCPUs (AMD EPYC).", "r²SCAN+rVV10 single point, 2 runs (6 atoms): 34 s (72 k-points) and 64 s (48 k-points, spin-polarised) on 4 vCPUs (Intel Xeon).", "r²SCAN+rVV10 relaxation (6 atoms, 96 k-points, 9 steps): 3.0 min on 4 vCPUs (Intel Xeon).", "r²SCAN+rVV10 relaxation (6 atoms, 180 k-points, 2 steps): 27 s on 16 vCPUs (Intel Xeon).", "r²SCAN+rVV10 single point with band energies (6 atoms, 5×5×5 k-mesh, bands at 123 k-points): 10 s on 16 vCPUs (AMD EPYC).", "r²SCAN+rVV10 single point with band energies, 2 runs (6 atoms, 5×5×5 k-mesh): 39 s (bands at 49 k-points) and 50 s (bands at 36 k-points) on 4 vCPUs (Intel Xeon).", "r²SCAN+rVV10+SOC single point with band energies (6 atoms, 72 k-points, bands at 13 k-points): 32 s on 16 vCPUs (Intel Xeon).", "Together these used 44 vCPU-minutes."]}}